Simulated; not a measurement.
{"formula": "Th7Rh3", "space_group": "P6_3mc", "property": "relaxed structure and ground state", "method": {"name": "revPBE", "program": "dft", "in_general": "The crystal is relaxed with density functional theory in a plane-wave PAW code, using revPBE, a GGA functional, with spin. DFT starts from a learned potential's guess (PET-MAD or PET-OMat) where that lies near the starting structure, and from the starting structure too where the guess goes far. A few collinear magnetic orders are tried wherever a moment survives, and the relaxation keeps the starting symmetry unless such an order lowers it. All this is at 0 K, for perfectly ordered crystals, without zero-point energy, spin–orbit coupling, a Hubbard U or long-range dispersion forces."}, "notes": ["Thorium has no stable isotope, so this crystal is radioactive."], "structure": {"cell": {"a": 10.081, "c": 6.335}, "sites": [["Th", "2b", "1/3", "2/3", 0], ["Th", "6c", 0.1278, 0.8722, 0.1762], ["Th", "6c", 0.457, 0.543, 0.4742], ["Rh", "6c", 0.186, 0.814, 0.7322]], "relaxed_in": "revPBE", "starting_structure": "a measured one from the Crystallography Open Database", "before_relaxation": {"space_group": "P6_3mc", "cell": {"a": 10.028, "c": 6.293}, "sites": [["Th", "2b", "1/3", "2/3", 0], ["Th", "6c", 0.126, 0.874, 0.19], ["Th", "6c", 0.456, 0.544, 0.47], ["Rh", "6c", 0.185, 0.815, 0.75]]}}, "values": {"volume_Å3_per_atom": 27.87, "density_g_per_cm3": 11.52, "formation_energy_eV_per_atom": -0.583, "band_gap_eV": 0.0, "magnetic_order": "none"}, "measured": ["Measured at an unlisted temperature: a = 10.028 Å and c = 6.293 Å (Ferro and Rambaldi, Acta Crystallographica 14, 1094, 1961; COD 2310902). The relaxed volume is 1.7% larger. In the measured cell, the relaxed fractional coordinates put every atom within 0.08 Å of its measured place."], "notes_on_the_results": {"notes": ["Relaxed Th₇Rh₃: space group P6_3mc, 20 atoms in the primitive cell, 27.87 Å³ per atom, 11.52 g/cm³", "Neighbours: Th1 has 3 Rh at 3.08 Å and 12 Th at 3.66 to 3.97 Å. Th2 has 4 Rh (2 at 2.90, 1 at 2.99 and 1 at 3.67 Å) and 11 Th at 3.65 to 3.87 Å. Th3 has 4 Rh (2 at 2.90 and 2 at 3.60 Å, the nearest two 100° apart) and 11 Th at 3.51 to 3.97 Å. Rh has 9 Th (6 at 2.90 to 3.08 and 3 at 3.60 to 3.67 Å).", "Formation energy: −0.583 eV per atom, from fcc Th (space group Fm-3m) and fcc Rh (space group Fm-3m).", "Magnetism: no moments. No lower state came from starting with parallel or opposed spins.", "Band gap (revPBE): none, so it is a metal. The density of states at the Fermi level, averaged over about 0.1 eV, is 1.17 per eV per atom."]}, "run_times": {"this_calculation": ["revPBE single point, 9 runs (20 atoms): from 28 s (96 k-points, light settings) to 78 s (36 k-points, spin-polarised) on 4 vCPUs (AMD EPYC), summing to 8.8 min.", "revPBE single point, 3 runs (20 atoms, 96 k-points, spin-polarised, light settings): 29 to 68 s each on 16 vCPUs (AMD EPYC), summing to 2.1 min.", "revPBE relaxation (20 atoms, 96 k-points, 7 steps): 32 s on 16 vCPUs (AMD EPYC).", "revPBE single point with band energies (20 atoms, 96 k-points, bands at 72 k-points): 2.5 min on 16 vCPUs (Intel Xeon).", "Together these used 2.0 vCPU-hours."]}}